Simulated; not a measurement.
{"formula": "Ti2Co2RhIrSi2", "space_group": "P-4m2", "property": "band gap", "method": {"name": "HSE06, without phonons or spin–orbit coupling", "program": "dft", "known_error": "In our tests on 44 magnetic insulators of 3d metals, HSE06 missed the measured gap, mostly an edge of absorption, by 0.7 eV on average, and was usually too wide."}, "notes": ["The least direct gap is taken within one spin.", "HSE06's band edges were sought on its k-mesh, at points where the ground state's bands lie at or near their edges, and where its own levels pointed to a narrower gap. So a place that symmetry doesn't fix is usually taken from those bands, and is only rough.", "HSE06 can open a false gap in a magnetic chalcogenide, pnictide or intermetallic compound of V, Cr, Fe, Co or Ni that is really a metal, or make a real gap far too wide: in one of our tests three times the measured one.", "HSE06 with spin–orbit coupling isn't set up here for magnets.", "Spin–orbit coupling, which is left out, may change this gap.", "Coordinates of k are in the reciprocal axes of the conventional cell.", "The remaining notes are on the crystal's structure and ground state.", "r²SCAN puts the magnetic metals Cr, Fe and Co too low in energy beside many of their compounds, so one that has been made can seem unstable, most of all where that element is among its competing phases.", "The ground state's two gaps alone don't show whether spin–orbit coupling has inverted the bands.", "r²SCAN can give a metal moments that are too large, or that the real one lacks, and can choose the wrong order."], "values": {"band_gap_eV": 0.57, "gap_type": "indirect", "valence_top_at": "near k = (0.4, 0, 0)", "conduction_bottom_at": "M", "least_direct_gap_eV": 1.14, "least_direct_gap_at": "near k = (0.29, 0, 0)", "band_gap_with_spin_orbit_eV": null}, "structure": {"cell": {"a": 4.186, "c": 5.919}, "sites": [["Ti", "2g", 0, 0.5, 0.2482], ["Co", "1a", 0, 0, 0], ["Co", "1c", 0.5, 0.5, 0.5], ["Rh", "1b", 0.5, 0.5, 0], ["Ir", "1d", 0, 0, 0.5], ["Si", "2g", 0, 0.5, 0.7509]], "relaxed_in": "r²SCAN", "starting_structure": "a calculated one from the Open Quantum Materials Database"}, "ground_state": {"method": "r²SCAN", "program": "dft", "energy_above_hull_meV_per_atom": 44, "band_gap_eV": 0.0, "band_gap_with_spin_orbit_eV": 0.07, "magnetic_order": "ferromagnetic"}, "notes_on_the_results": {"notes": ["Both edges belong to the majority spin.", "The structure was relaxed as a metal's, since r²SCAN leaves it no gap."]}, "run_times": {"this_property": ["HSE06 single point with band energies (8 atoms, 245 k-points, bands at 6 k-points, spin-polarised): 83 s on 16 vCPUs (AMD EPYC).", "HSE06 single point (8 atoms, 245 k-points, spin-polarised): 39 s on 16 vCPUs (AMD EPYC).", "Together these used 33 vCPU-minutes."]}}